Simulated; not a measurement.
{"material": "amorphous SiO₂/largely crystalline HfO₂ with an oxide layer of 75% Na and 25% Ga", "family": "dipole layers between amorphous silica and largely crystalline hafnia", "design": {"dopant": "Ga", "codopant": "Na", "share": 75}, "added_cations_1e14_per_cm2": {"Ga": 1.81, "Na": 5.44}, "method": "Learned potentials made this structure. NEP89 quenched the two films, and PET-MAD relaxed them, and then, with every mass set to 25 u, melted the middle of the stack at 5000 K, held it at 3200 K for 4.5 ps, cooled it to 1400 K in 9 ps and then to 100 K, and relaxed it. r²SCAN at 500 eV (PAW, Γ point, dipole correction) then relaxed it for up to 12 steps, towards 0.12 eV/Å. Atoms tagged 0 stayed where the potentials put them, and those tagged 2 moved as one body. The undoped stacks' and crystalline oxides' values were calculated beforehand in the DFT code, with the same PAW files. A threshold shift is the vacuum step of a blank, which is the same stack with a layer of HfO₂, less this stack's.", "check_against_measurements": "This method missed its check: for six elements, differences between mean shifts were 0.32 V off, where 0.25 was allowed and predicting no change gives 0.44. That supports a large change's direction, and not its size. The other quantities are unchecked. No measured shift was compared for Ga. No measured shift was compared for Na.", "limits": "There is no silicon channel, gate metal or fixed charge, and the layer was put at the interface by hand. The potentials have no explicit long-range electrostatics. PET-MAD's energies favour large dipoles more than r²SCAN's do, so it probably exaggerates differences between layers. The slab's free faces can set its gap. The melt's height is fixed by an assumed volume for each oxide, which the added thickness mostly repeats.", "note": "This is one small glass. Its step scatters from glass to glass by 0.6 to 1.2 V, depending on the layer, so only the mean of many is a prediction. A state's shares are as the DFT code divides it among the atoms, and another division would give other shares.", "zero_of_the_shifts": "The blank only adds HfO₂ to HfO₂, which should shift nothing, yet its vacuum step lies 0.26 ± 0.05 V from that of the stack with no layer, for an unknown cause. So the zero of these shifts is unsure by about that much, and those from the blank were mostly more negative than the measured ones.", "threshold_shift_of_all_cells_V": {"mean": -1.174, "standard_error": 0.081, "cells": 125, "mean_from_the_stack_with_no_layer": -0.91}, "r2SCAN": {"vacuum_step_hafnia_less_silica_eV": 0.259, "slab_gap_eV": 3.539, "highest_filled_state_shares": {"O": 0.95, "Si": 0.0, "Hf": 0.05, "Ga": 0.0, "Na": 0.0}, "lowest_empty_state_shares": {"O": 0.59, "Si": 0.19, "Hf": 0.01, "Ga": 0.12, "Na": 0.09}, "threshold_shift_V": -1.225, "largest_force_left_eV_per_angstrom": 0.089, "dopants": {"Ga": {"effective_coordination_number": 3.45, "oxygen_bond_angstrom": 1.818, "share_of_its_oxygens_on_Si": 0.33, "share_of_its_oxygens_on_Hf": 0.67}, "Na": {"effective_coordination_number": 3.59, "oxygen_bond_angstrom": 2.307, "share_of_its_oxygens_on_Si": 0.5, "share_of_its_oxygens_on_Hf": 0.61}}, "Si_O_Si_bridges": 43, "oxygens_on_one_Si": 10, "O_O_bonds": 0}, "HSE06_on_that_structure": {"vacuum_step_hafnia_less_silica_eV": 0.181, "slab_gap_eV": 4.582}, "structure_from_the_learned_potentials": {"cell_angstrom": [10.5, 10.5, 28.0], "elements": "O Si Si Si O O O Si O O O O O O O Si O O Si Si O O Si O O Si O O Si O Si O Si O Si O O O Si O O O O O Si Si O O O Si O O O O Si O O Si O O O O O Si O Si O Si Si Si O O O O Hf O O O Hf Hf O Hf O Hf Hf O O Hf O O O O Hf O O O O Hf Hf O O O Hf O O Hf O O O O Hf O Hf Hf O O Hf Hf Hf O O O O O O O O O Hf O O Hf Hf Hf Hf O O O O Hf O O O O Ga Na Na O Ga O O Na O Na Na O Na O", "tags": "00010101100101010011101101110001011110000001000010010101011110101100010112121211111222221212111212222222112122211212121121221211112122121122211111111111111111", "positions_angstrom": [[7.743, 0.365, 5.556], [9.655, 6.299, 8.175], [7.18, 1.645, 6.431], [10.162, 7.566, 10.768], [1.966, 5.513, 5.758], [2.681, 3.964, 9.703], [10.245, 7.582, 7.39], [2.152, 9.141, 10.307], [1.341, 10.462, 10.868], [6.762, 8.245, 5.362], [7.498, 1.3, 8.009], [9.436, 0.937, 10.346], [8.402, 5.485, 7.524], [5.775, 7.57, 11.665], [0.429, 5.288, 8.096], [8.826, 9.935, 14.142], [3.124, 0.401, 6.782], [3.268, 7.054, 7.52], [10.356, 7.239, 13.867], [1.99, 3.496, 11.15], [6.53, 5.05, 11.051], [9.973, 4.476, 5.805], [5.29, 6.051, 11.12], [4.068, 7.918, 13.601], [5.882, 6.712, 7.349], [0.793, 4.484, 13.715], [9.339, 8.902, 10.461], [7.16, 10.22, 10.147], [1.796, 0.036, 7.652], [5.55, 1.588, 6.232], [4.544, 6.226, 8.107], [1.219, 7.812, 10.49], [3.195, 3.532, 8.199], [9.426, 6.487, 9.766], [0.49, 1.599, 15.08], [0.213, 1.871, 16.667], [1.968, 0.932, 15.17], [1.057, 1.199, 8.547], [6.973, 10.341, 8.558], [4.412, 6.795, 5.222], [4.245, 4.676, 7.725], [9.366, 8.758, 5.37], [4.045, 2.17, 8.308], [3.006, 2.635, 11.966], [7.913, 9.271, 5.951], [8.308, 4.665, 6.127], [7.144, 5.593, 5.323], [2.264, 9.379, 8.698], [10.03, 0.441, 14.434], [2.872, 6.86, 5.943], [5.365, 10.351, 8.2], [4.654, 6.434, 9.669], [7.734, 9.245, 7.599], [3.51, 8.94, 11.139], [6.051, 6.814, 5.737], [0.662, 2.647, 10.656], [7.751, 3.126, 6.101], [8.58, 10.209, 10.937], [2.166, 4.79, 14.5], [10.141, 5.604, 14.142], [9.186, 7.296, 18.281], [1.903, 3.441, 7.187], [9.859, 7.149, 12.272], [0.908, 4.65, 6.664], [0.349, 2.965, 14.188], [4.667, 8.618, 12.276], [0.64, 10.018, 6.681], [0.274, 8.526, 6.19], [4.538, 0.976, 7.35], [0.542, 1.165, 10.098], [1.712, 7.989, 5.552], [8.312, 10.243, 12.551], [6.474, 5.627, 17.194], [2.266, 5.791, 20.956], [10.166, 2.438, 18.571], [10.239, 2.296, 20.75], [5.948, 9.466, 17.012], [2.267, 9.292, 20.959], [4.491, 2.46, 18.645], [4.041, 5.931, 14.104], [1.247, 7.738, 14.341], [10.432, 5.779, 18.614], [8.692, 9.938, 17.569], [3.733, 9.29, 22.357], [6.397, 0.547, 21.255], [7.512, 2.298, 20.958], [4.984, 5.796, 20.773], [6.397, 7.545, 21.255], [2.844, 2.457, 17.264], [5.028, 0.544, 22.73], [5.972, 5.534, 14.064], [7.843, 4.047, 22.774], [10.078, 9.055, 18.588], [6.118, 3.993, 19.181], [1.268, 5.756, 17.095], [7.51, 9.297, 20.96], [4.086, 5.527, 12.084], [3.732, 2.29, 22.357], [8.989, 2.296, 22.338], [10.282, 7.546, 22.704], [7.841, 0.548, 22.772], [10.238, 5.795, 20.75], [3.732, 5.79, 22.355], [4.984, 9.296, 20.774], [0.882, 9.211, 17.09], [2.112, 0.496, 17.323], [2.584, 7.54, 22.773], [6.175, 0.438, 19.146], [2.585, 4.041, 22.773], [5.028, 7.542, 22.73], [1.153, 0.541, 21.238], [7.588, 3.41, 15.533], [2.291, 7.623, 17.225], [1.153, 4.04, 21.235], [1.111, 7.535, 19.09], [2.584, 0.54, 22.778], [7.346, 3.826, 17.429], [8.989, 5.794, 22.337], [2.819, 4.422, 16.563], [3.78, 4.47, 18.336], [10.283, 4.042, 22.706], [9.222, 4.334, 17.936], [10.28, 0.545, 22.705], [5.028, 4.044, 22.731], [6.175, 7.667, 19.174], [4.985, 2.297, 20.774], [4.334, 3.972, 15.281], [3.575, 6.4, 16.13], [4.788, 9.297, 18.585], [3.727, 7.468, 18.599], [2.267, 2.289, 20.959], [5.191, 5.947, 18.652], [1.152, 7.542, 21.235], [8.988, 9.295, 22.338], [7.09, 0.54, 17.356], [7.512, 5.796, 20.958], [3.601, 0.573, 18.777], [3.324, 9.398, 16.898], [7.843, 7.545, 22.772], [6.397, 4.046, 21.256], [10.238, 9.295, 20.75], [0.909, 3.956, 19.162], [0.75, 0.622, 18.986], [8.263, 2.047, 18.244], [6.089, 3.78, 14.638], [5.063, 3.167, 11.442], [7.414, 7.714, 17.028], [9.121, 8.336, 14.353], [6.338, 0.63, 13.617], [5.798, 2.241, 17.179], [5.839, 2.317, 13.455], [2.615, 9.403, 14.468], [5.285, 10.051, 12.688], [8.47, 4.281, 10.307], [7.581, 6.384, 12.852], [7.478, 10.489, 14.907], [3.449, 2.254, 14.023], [1.127, 4.582, 12.108]]}, "structure_after_r2SCAN": {"cell_angstrom": [10.5, 10.5, 28.0], "elements": "O Si Si Si O O O Si O O O O O O O Si O O Si Si O O Si O O Si O O Si O Si O Si O Si O O O Si O O O O O Si Si O O O Si O O O O Si O O Si O O O O O Si O Si O Si Si Si O O O O Hf O O O Hf Hf O Hf O Hf Hf O O Hf O O O O Hf O O O O Hf Hf O O O Hf O O Hf O O O O Hf O Hf Hf O O Hf Hf Hf O O O O O O O O O Hf O O Hf Hf Hf Hf O O O O Hf O O O O Ga Na Na O Ga O O Na O Na Na O Na O", "tags": "00010101100101010011101101110001011110000001000010010101011110101100010112121211111222221212111212222222112122211212121121221211112122121122211111111111111111", "positions_angstrom": [[7.743, 0.365, 5.556], [9.655, 6.299, 8.175], [7.18, 1.645, 6.431], [10.237, 7.601, 10.741], [1.966, 5.513, 5.758], [2.68, 4.0, 9.672], [10.245, 7.582, 7.39], [2.202, 9.172, 10.31], [1.379, 10.487, 10.87], [6.762, 8.245, 5.362], [7.498, 1.3, 8.009], [9.464, 0.973, 10.343], [8.402, 5.485, 7.524], [5.88, 7.664, 11.575], [0.429, 5.288, 8.096], [8.944, 9.989, 14.08], [3.124, 0.401, 6.782], [3.268, 7.054, 7.52], [10.445, 7.302, 13.847], [2.022, 3.546, 11.127], [6.701, 5.17, 10.966], [9.973, 4.476, 5.805], [5.431, 6.124, 11.061], [4.165, 7.953, 13.506], [5.882, 6.712, 7.349], [0.897, 4.561, 13.641], [9.446, 8.936, 10.339], [7.204, 10.206, 10.134], [1.796, 0.036, 7.652], [5.55, 1.588, 6.232], [4.544, 6.226, 8.107], [1.306, 7.824, 10.52], [3.195, 3.532, 8.199], [9.497, 6.498, 9.774], [0.636, 1.649, 14.909], [0.388, 1.92, 16.49], [2.107, 0.979, 14.964], [1.057, 1.199, 8.547], [6.973, 10.341, 8.558], [4.412, 6.795, 5.222], [4.245, 4.676, 7.725], [9.366, 8.758, 5.37], [4.045, 2.17, 8.308], [3.06, 2.711, 11.934], [7.913, 9.271, 5.951], [8.308, 4.665, 6.127], [7.144, 5.593, 5.323], [2.264, 9.379, 8.698], [10.164, 0.5, 14.251], [2.872, 6.86, 5.943], [5.365, 10.351, 8.2], [4.698, 6.48, 9.647], [7.734, 9.245, 7.599], [3.592, 9.02, 11.09], [6.051, 6.814, 5.737], [0.699, 2.67, 10.66], [7.751, 3.126, 6.101], [8.646, 10.197, 10.879], [2.292, 4.857, 14.372], [10.24, 5.665, 14.09], [9.373, 7.356, 18.044], [1.903, 3.441, 7.187], [9.907, 7.259, 12.257], [0.908, 4.65, 6.664], [0.455, 3.028, 14.045], [4.762, 8.685, 12.211], [0.64, 10.018, 6.681], [0.274, 8.526, 6.19], [4.538, 0.976, 7.35], [0.572, 1.187, 10.106], [1.712, 7.989, 5.552], [8.391, 10.191, 12.486], [6.646, 5.668, 16.965], [2.445, 5.848, 20.739], [10.332, 2.496, 18.39], [10.418, 2.353, 20.532], [6.128, 9.515, 16.82], [2.446, 9.348, 20.742], [4.704, 2.476, 18.436], [4.199, 5.955, 14.015], [1.348, 7.796, 14.28], [10.6, 5.838, 18.412], [8.885, 10.01, 17.345], [3.912, 9.347, 22.139], [6.576, 0.604, 21.037], [7.692, 2.355, 20.74], [5.164, 5.853, 20.555], [6.576, 7.602, 21.038], [3.056, 2.477, 17.043], [5.207, 0.601, 22.512], [6.132, 5.6, 13.937], [8.022, 4.104, 22.556], [10.25, 9.114, 18.376], [6.314, 4.042, 18.955], [1.437, 5.813, 16.9], [7.689, 9.354, 20.742], [4.236, 5.544, 11.996], [3.912, 2.347, 22.139], [9.169, 2.352, 22.12], [10.461, 7.603, 22.487], [8.02, 0.605, 22.555], [10.417, 5.852, 20.532], [3.911, 5.847, 22.137], [5.164, 9.353, 20.556], [1.054, 9.27, 16.883], [2.284, 0.545, 17.14], [2.764, 7.597, 22.556], [6.323, 0.53, 18.926], [2.764, 4.097, 22.555], [5.207, 7.599, 22.513], [1.332, 0.598, 21.02], [7.793, 3.468, 15.319], [2.457, 7.677, 17.046], [1.332, 4.097, 21.018], [1.288, 7.595, 18.875], [2.763, 0.597, 22.56], [7.538, 3.881, 17.223], [9.169, 5.851, 22.12], [2.964, 4.449, 16.443], [3.961, 4.488, 18.173], [10.462, 4.099, 22.488], [9.4, 4.387, 17.745], [10.459, 0.602, 22.488], [5.207, 4.101, 22.514], [6.352, 7.709, 18.949], [5.165, 2.354, 20.556], [4.477, 4.018, 15.107], [3.771, 6.414, 16.016], [4.959, 9.344, 18.382], [3.898, 7.522, 18.411], [2.446, 2.346, 20.742], [5.364, 5.998, 18.43], [1.331, 7.598, 21.018], [9.168, 9.352, 22.12], [7.269, 0.598, 17.158], [7.691, 5.853, 20.741], [3.765, 0.614, 18.584], [3.498, 9.444, 16.698], [8.022, 7.602, 22.554], [6.576, 4.103, 21.038], [10.417, 9.352, 20.532], [1.104, 4.009, 18.932], [0.925, 0.675, 18.781], [8.437, 2.105, 18.037], [6.249, 3.843, 14.507], [5.118, 3.321, 11.394], [7.582, 7.76, 16.818], [9.217, 8.396, 14.357], [6.475, 0.704, 13.498], [5.981, 2.293, 16.926], [6.006, 2.387, 13.293], [2.724, 9.456, 14.322], [5.37, 10.116, 12.647], [8.782, 4.312, 10.674], [7.662, 6.625, 12.81], [7.614, 10.607, 14.812], [3.644, 2.248, 13.937], [1.152, 4.675, 12.013]]}, "run_times": ["melt and quench of 2 cells with the learned potential PET-MAD, 64 runs (158 atoms): 2,685 to 6,241 s each on 4 vCPUs (AMD EPYC, Intel Xeon).", "r²SCAN relaxation, 125 runs (158 atoms): 138 to 780 s each on 16 vCPUs (AMD EPYC, Intel Xeon).", "HSE06 single point, 4 runs (158 atoms): 514 to 1,085 s each on 16 vCPUs (AMD EPYC, Intel Xeon)."]}